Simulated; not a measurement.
{"formula": "Ti4NiC2", "space_group": "Cmcm", "property": "surface energy and work function", "of": {"face": "(0 1 0)", "termination": "half a plane of Ti, with Ti at 0.67 Å beneath it as cut"}, "method": {"name": "r²SCAN on a slab", "program": "dft", "known_error": "In our r²SCAN tests, work functions were 0.2 eV too low on average and up to 0.7 (37 faces of 16 crystals), and five elements' mean surface energies within 21% of measurement; compounds' are untested."}, "notes": ["The slab has no spin, so any moment that Ni would take up at the face is left out.", "The surface stress is rough: in our test on one face of a metal, it went from 0.8 to 1.9 N/m with the mesh and the thickness.", "The cut leaves half of one plane on each side, and a face that ends in a whole plane can have very different values.", "The cut breaks 35.5 Ti–Ti (2.98 to 3.21 Å), 17.8 Ti–Ni (2.38 to 2.97 Å) and 11.8 Ti–C (2.17 Å) bonds per nm², for the two new faces together.", "The slab is bare and stoichiometric. A learned potential (PET-OMat) chose its cut and starting positions, from which r²SCAN relaxed it. A reconstruction may have been missed, and no other thickness was tried."], "structure": {"cell": {"a": 3.08, "b": 10.247, "c": 10.962}, "sites": [["Ti", "4a", 0, 0, 0], ["Ti", "4c", 0, 0.4347, 0.25], ["Ti", "8f", 0, 0.2662, 0.6085], ["Ni", "4c", 0, 0.1124, 0.25], ["C", "8f", 0, 0.3651, 0.0605]], "relaxed_in": "r²SCAN", "starting_structure": "a calculated one from the Alexandria database", "slab": {"atoms": 84, "thickness_A": 15.4, "surface_cell": {"a": 6.16, "b": 10.96, "gamma": 90.0}}}, "values": {"surface_energy_J_per_m2": 2.87, "work_function_eV": 3.16, "tensile_surface_stress_averaged_over_directions_N_per_m": 1.3, "outer_atoms_move_out_from_slab_middle_A": {"Ti": -0.26}}, "ground_state": {"method": "r²SCAN", "program": "dft", "energy_above_hull_meV_per_atom": 39, "magnetic_order": "none"}, "notes_on_the_results": {"notes": ["Another cut of this face gives 3.14 J/m², as the mean of its two sides."]}, "run_times": {"this_property": ["The learned potential PET-OMat, first guess at the structure, which DFT may not use (14 atoms): 8 s on 4 vCPUs (Intel Xeon).", "The learned potential PET-OMat, screening and relaxations of candidate slabs, 3 runs (at most 112 atoms): from 46 s (1 face) to 3.9 min (13 faces) on 16 vCPUs (AMD EPYC), summing to 6.7 min.", "r²SCAN relaxation in a fixed cell, 4 runs (cell with vacuum): from 48 s (14 atoms, 84 k-points, 5 steps) to 4.4 min (84 atoms, 24 k-points, 6 steps) on 16 vCPUs, summing to 8.6 min.", "r²SCAN single point, 8 runs: from 38 s (14 atoms, 198 k-points, cell with vacuum) to 3.5 min (84 atoms, 45 k-points, cell with vacuum) on 16 vCPUs (Intel Xeon), summing to 11 min.", "Together these used 7.1 vCPU-hours.", "These runs were for 4 cuts of its faces together."]}}